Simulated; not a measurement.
{"title": "Diffusion of Mo through WC, by W vacancies", "series": ["Guests in WC, on the W site", "Mo in conducting carbides, on a metal's site"], "method": "Plane-wave PAW DFT in our DFT code, in a neutral periodic cell of the ideal crystal, of fixed size, at 0 K, with no zero-point energy or spin–orbit coupling. The learned potential PET-OMat-S 1.0 proposed starting structures, and gives none of the values. r²SCAN relaxed them with quicker settings: a 2×2×2 k-mesh, a smearing of 0.2 eV, coarser grids, larger cores for a host's late metals, and plane waves that fade out around 390 eV. r²SCAN's energies are single points at those structures, on a 6×6×6 mesh (interpolated from a coarser one) with that cutoff at 450 eV and a search for lower electronic and magnetic states, and are extrapolated from a smearing of 0.1 eV to none. PBEsol, RPBE and optB86b-vdW gave single points on the coarse mesh, with spin only where r²SCAN has moments and with those structures stretched to each one's own lattice, and take r²SCAN's correction for the mesh. HSE06 did likewise at r²SCAN's lattice, for r²SCAN's lowest form and highest saddle alone, though a hybrid on so coarse a mesh is unreliable in a conductor.", "search": "The potential found 17 forms and tried 79 paths between them. r²SCAN then made 17 relaxations, screened the saddles that could matter by single points, and made 7 climbing-image elastic bands, from bent starts. No saddle's vibrations were calculated. The search allows one vacancy, within 5.2 Å of the guest, and at most one host atom on a wrong site, so it leaves out clusters of vacancies. This is diffusion through the perfect lattice, while in a real film grain boundaries are often much faster.", "definitions": "The migration barrier is the highest saddle of the lowest path found on which the guest can travel without end, over the defect's lowest form. The pair has to travel as a whole, so the vacancy must also get round the guest, or leave it and come back. A binding energy is positive where the two attract. The activation energies are the highest saddle over the lone guest on its site, with and without the cost of making the vacancy, and hold at low temperature while few guests are paired. But where a vacancy costs less than the binding energy, most guests on these sites are paired in equilibrium, so the one with equilibrium vacancies counts from the pair, and equals the migration barrier. Clusters aren't allowed for. A guest that prefers another sort of site has to pay that difference too. A removed host atom goes to a reservoir at either of two limits. Each is where the host meets that pure element (body-centred cubic W; diamond) or, if that comes first, where the other element's vacancies cost nothing. Each method has its own limits, which are named as in r²SCAN. These are outer bounds, which ignore antisites, the host's other compounds and any that the guest would form. A relaxation volume is by how much the defect would swell the crystal at a fixed shape (which the bulk modulus also assumes), and directions are on the conventional cell's three axes.", "known_errors": "Against measurements, the main method's activation energies with equilibrium vacancies, taken at a pure element's chemical potential or midway between the two and not at these records' narrower limits, were 51% off on average (2.25 eV, and at worst 101% too high, for Mo in MoSi₂) for 10 cases in TiC, ZrC, NbC, NiAl, MoSi₂, TiSi₂, CoSi₂ and TiN, and 9 were too high. That misses our mark for the values. The other functionals erred alike. The cell's size and the search's limits explain a part. The rest, which wasn't tested, is probably that real samples are off stoichiometry, and diffuse by clusters of defects or along boundaries. So diffusion in a real film may be many decades faster. The barrier wasn't checked apart from the other terms. In tests, a final mesh 1.6 times as dense moved 9 barriers by 0.01 eV on average (0.4% of their size, and 0.03 eV at most), and 21 vacancies' formation energies by 0.03 eV on average (1.4% of their size, and 0.13 eV at most). Cells of twice the size moved 14 barriers by 0.09 eV on average (3.0% of their size, and 0.39 eV at most), and 12 vacancies' formation energies by 0.07 eV on average (2.3% of their size, and 0.29 eV at most). VASP in our DFT code's place moved 7 barriers by 0.01 eV on average (0.3% of their size, and 0.02 eV at most), and 4 vacancies' formation energies by 0.01 eV on average (0.3% of their size, and 0.02 eV at most). The search can miss a lower path or form. Of 53 routes that a test searched again, twice as hard and with other potentials, 4 ended with a saddle or a resting form over 0.1 eV lower, and 2 with one that much higher, by up to 23% of the barrier. Binding energies are less sure in proportion. The denser mesh moved 7 of them by 0.03 eV on average (9% of their size, and 0.06 eV at most), and the larger cells moved 10 by 0.04 eV (10%, and 0.14 eV at most).", "host": {"name": "WC", "structure": "WC type", "space_group": "P-6m2 (187)", "r²SCAN lattice constants, Å": [2.913, 2.913, 2.836], "r²SCAN bulk modulus, GPa": 404, "supercell": "128 sites, at least 11.34 Å from their images", "formation energy, eV per atom": {"r²SCAN": -0.23, "PBEsol": -0.25, "RPBE": -0.2, "optB86b-vdW": -0.25}, "r²SCAN mean Bader charges, e": {"W": 1.49, "C": -1.49}, "r²SCAN chemical potentials, in eV from the pure elements'": {"W-rich": {"W": 0.0, "C": -0.46}, "C-rich": {"W": -0.46, "C": 0.0}}}, "values": {"migration barrier, eV": {"r²SCAN": 3.99, "PBEsol": 4.05, "RPBE": 3.84, "optB86b-vdW": 3.95, "HSE06": 4.2}, "vacancy's formation energy, eV": {"against pure W": {"r²SCAN": 6.5, "PBEsol": 6.75, "RPBE": 6.06, "optB86b-vdW": 6.54}, "W-rich": {"r²SCAN": 6.5, "PBEsol": 6.75, "RPBE": 6.06, "optB86b-vdW": 6.54}, "C-rich": {"r²SCAN": 6.04, "PBEsol": 6.26, "RPBE": 5.66, "optB86b-vdW": 6.05}}, "activation energy with equilibrium vacancies, eV": {"W-rich": {"r²SCAN": 10.43, "PBEsol": 10.75, "RPBE": 9.85, "optB86b-vdW": 10.45}, "C-rich": {"r²SCAN": 9.97, "PBEsol": 10.26, "RPBE": 9.45, "optB86b-vdW": 9.95}}, "binding energy of the lowest pair, eV": {"r²SCAN": 0.06, "PBEsol": 0.04, "RPBE": 0.05, "optB86b-vdW": 0.04}, "activation energy at a fixed concentration of vacancies, eV": {"r²SCAN": 3.93, "PBEsol": 4.0, "RPBE": 3.79, "optB86b-vdW": 3.91}, "r²SCAN binding energy of a pair 5.05 Å apart, eV": 0.01, "the path's highest hop that moves the guest": {"in which": "the guest moves 2.85 Å", "its top over the lowest pair, eV": {"r²SCAN": 3.71, "PBEsol": 3.79, "RPBE": 3.58, "optB86b-vdW": 3.69}}, "directions": "That barrier is for travel within the (0 0 1) plane or any equivalent. A vacancy that goes further than 5.2 Å from the guest wasn't tried, and might open more directions at that barrier.", "migration barrier in all three dimensions (an upper bound), eV": {"r²SCAN": 4.01, "PBEsol": 4.05, "RPBE": 3.86, "optB86b-vdW": 3.96}, "agreement": "r²SCAN, PBEsol, RPBE and optB86b-vdW put the migration barrier from 3.84 to 4.05 eV, a spread of 5% of r²SCAN's value."}, "rates": {"about": "Each is log₁₀ of a rate in s⁻¹, as ν exp(−E/kT) with that functional's energy. ν is 3.6 THz, the frequency in a sine-shaped well of the limiting hop's r²SCAN height, length and mass. That leaves out the entropy and the number of equivalent hops, which can add two or more decades, and an error of 0.1 eV is 0.75 decades at 400 °C.", "one pair's passages over the highest saddle": {"100 °C": {"r²SCAN": -41.3, "PBEsol": -42.1, "RPBE": -39.2, "optB86b-vdW": -40.8}, "400 °C": {"r²SCAN": -17.3, "PBEsol": -17.7, "RPBE": -16.2, "optB86b-vdW": -17.0}, "800 °C": {"r²SCAN": -6.2, "PBEsol": -6.5, "RPBE": -5.5, "optB86b-vdW": -6.0}}}, "the lowest form, in r²SCAN": {"form": "The guest is on a site of W, 0.09 Å from its centre. Empty site: W (2.7 Å from the guest).", "guest's nearest atoms' distances, Å": {"C": [2.2, 2.21, 2.21, 2.24, 2.24, 2.24]}, "guest's Bader charge, e": 1.34, "guest's Bader volume, Å³": 11.7, "guest's moment, μB": 0.0, "relaxation volume, Å³": -2.3, "atoms around the guest (x y z from it, Å)": "C 1.55 -0.90 1.28; C -1.56 -0.90 1.28; C 0.00 1.80 1.28; C 0.00 1.67 -1.50; C 1.45 -0.84 -1.50; C -1.45 -0.84 -1.50; W 1.45 2.53 -0.09; W -1.46 -2.52 -0.09; W -2.91 -0.01 -0.09; W -1.45 2.53 -0.09; W 2.91 -0.01 -0.09; W 1.46 -2.52 -0.09; W 0.00 0.00 -2.93"}, "the highest saddle, in r²SCAN": {"on a hop in which": "an atom of W moves 2.85 Å", "that atom's nearest atoms' distances, Å": {"C": [1.96, 1.96, 2.46, 2.46, 2.46, 2.46], "W": [2.47]}, "guest's nearest atoms' distances, Å": {"C": [2.19, 2.19, 2.19, 2.19, 2.2, 2.21], "W": [2.84, 2.84]}, "guest's Bader charge, e": 1.37, "guest's Bader volume, Å³": 11.5, "guest's moment, μB": 0.0, "relaxation volume, Å³": 0.2, "atoms around the guest (x y z from it, Å)": "C -1.44 -0.86 -1.41; C -1.44 -0.86 1.41; C 0.03 1.68 1.41; C 0.03 1.68 -1.41; C 1.39 -0.80 1.52; C 1.39 -0.80 -1.51; W 2.46 -1.42 0.00; W 0.02 -0.01 -2.84; W 0.02 -0.01 2.85; W -2.88 -0.02 0.00; W -1.42 2.51 0.00; W -1.38 -2.56 0.00; W 1.52 2.48 0.00"}, "path": {"about": "Energies here are r²SCAN's with the quicker settings, over form A, which is the lowest with the final ones. These hops can be repeated without end, and each round advances the guest by 2.52 Å along [2 1 0] on average.", "forms": {"A": {"energy, eV": 0.0, "form": "The guest is on a site of W, 0.09 Å from its centre. Empty site: W (2.7 Å from the guest)."}, "B": {"energy, eV": 0.06, "form": "The guest is on a site of W, 0.04 Å from its centre. Empty site: W (2.9 Å from the guest)."}}, "hops": [{"from": "B", "to": "B", "in which": "an atom of W moves 2.85 Å", "top, eV": 3.99}, {"from": "B", "to": "B", "in which": "an atom of W moves 2.86 Å", "top, eV": 3.89}, {"from": "B", "to": "B", "in which": "the guest moves 2.85 Å", "top, eV": 3.7}]}, "run_times": ["r²SCAN relaxation of the perfect supercell, in our DFT code (128 atoms): 47 s on 16 vCPUs (AMD EPYC).", "r²SCAN single points at the full cutoff, on the fine mesh with a search for lower electronic states, and on the coarse mesh, in our DFT code, 9 runs (127 to 128 atoms): 473 to 1,201 s each on 16 vCPUs (AMD EPYC, Intel Xeon).", "single points in PBEsol, RPBE, optB86b-vdW, in our DFT code, 4 runs (127 to 128 atoms): 100 to 1,218 s each on 8 vCPUs (AMD EPYC).", "relaxations of a reference crystal or molecule in each functional, in our DFT code, 8 runs (1 to 8 atoms): 5 to 17 s each on 8 vCPUs (AMD EPYC).", "a search for forms and paths with the learned potential PET-OMat-S 1.0, which only proposes structures (127 atoms): 980 s on 8 vCPUs (AMD EPYC).", "a stretch of the search for the lowest path, which is many r²SCAN relaxations and elastic bands, in our DFT code, 2 runs (127 atoms): 766 to 2,929 s each on 16 vCPUs (AMD EPYC, Intel Xeon).", "single points in HSE06, in our DFT code (127 atoms): 56 s on one H200.", "a search for single sites' forms with the learned potential PET-OMat-S 1.0, which only proposes structures, 2 runs (127 to 128 atoms): 63 to 351 s each on 4 vCPUs (AMD EPYC).", "r²SCAN relaxations of one site, in our DFT code, 2 runs (127 to 128 atoms): 47 to 204 s each on 8 vCPUs (AMD EPYC)."]}